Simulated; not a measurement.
{"formula": "K3NaZn2Sn2", "space_group": "Pm", "property": "refractive index and optical absorption", "method": {"name": "r²SCAN by independent particles, moved to HSE06's gap, without excitons, local fields, phonons or spin–orbit coupling", "program": "dft", "known_error": "In our tests on 54 crystals with direct gaps over 1.2 eV, it missed the refractive index measured below the gap by 3% on average, while Abbe numbers were about a quarter too high, and absorption near the edge was often only half the measured."}, "notes": ["Coordinates of k are in the reciprocal axes of the conventional cell."], "caution": "The crystal's structure or ground state is in some doubt; see the notes after the results.", "structure": {"cell": {"a": 6.477, "b": 6.103, "c": 6.967, "beta": 104.71}, "sites": [["K", "1a", 0, 0, 0], ["K", "1a", 0.3664, 0, 0.6759], ["K", "1b", 0.0906, 0.5, 0.3643], ["Na", "1b", 0.7366, 0.5, 0.6912], ["Zn", "2c", 0.5476, 0.2452, 0.1957], ["Sn", "1a", 0.8012, 0, 0.454], ["Sn", "1b", 0.325, 0.5, 0.9241]], "relaxed_in": "r²SCAN", "starting_structure": "a calculated one from the Open Quantum Materials Database"}, "values": {"refractive_index_at_long_wavelengths": 3.31, "electronic_permittivity": 11.0, "refractive_index_at_589_nm": 4.47, "refractive_index_at_589_nm_by_polarisation": {"at 23° from a": 3.59, "along b": 4.6, "at 38° from c": 5.08}, "birefringence_at_long_wavelengths": 0.818, "birefringence_at_589_nm": 1.499, "abbe_number": null, "onset_of_direct_absorption_at_1_per_μm_eV": 0.85, "onset_above_band_gap_eV": 0.39, "onset_of_direct_absorption_at_10_per_μm_eV": 1.72, "direct_absorption_at_589_nm_per_μm": 44, "efficiency_of_an_ideal_solar_cell_0.5_μm_thick_by_direct_absorption_percent": 9.6}, "ground_state": {"method": "r²SCAN", "program": "dft", "energy_above_hull_meV_per_atom": 21, "magnetic_order": "none"}, "notes_on_the_results": {"notes": ["Every transition is moved up by 0.18 eV, which makes the least direct gap 0.82 eV, as in HSE06. The band gap in HSE06 is 0.46 eV, and without phonons nothing is absorbed between the two.", "The transition across r²SCAN's least direct gap, at a point near k = (0.35, 0, −0.56), is weak: its Kane energy 2|p|²/m is 0.24 eV, as a mean over polarisations. The first transition at that point whose mean Kane energy is 1 eV or more lies 2.29 eV higher.", "Some polarisation reaches 1 per μm at 0.82 eV, and at 1.04 eV all of them do, a spread of 0.22 eV. The first polarisation lies at 23° from c and the last along b, 90° apart.", "Up to 8 eV, the mean ε₂, smoothed by 0.1 eV, has peaks of 20 at 2.2 eV and 5.3 at 5.1 eV.", "Light of 589 nm lies above the direct gap, so the index there is the real part of a complex one, which we haven't tested and which can change fast with the wavelength. The mean index doesn't rise from 656 nm to 486, where it is 4.67 and 3.48, so it has no Abbe number.", "Sunlight (AM1.5G) offers 66.8 mA/cm² above the band gap of 0.46 eV, of which a film 500 nm thick on a mirror, with no reflection at its front, absorbs 51.5 by direct transitions. With only the radiative loss of a perfect absorber with that gap, a film's efficiency would be 9.6%.", "The onsets share the error of HSE06's gap. In our tests on 27 semiconductors to which it gave under 1 eV, HSE06 missed the measured gap by 0.2 eV on average.", "The remaining notes are on the crystal's structure and ground state.", "In r²SCAN, a gap as narrow as this crystal's is often half the real one, or less."]}, "run_times": {"this_property": ["HSE06 single point with band energies (8 atoms, 64 k-points, bands at 2 k-points): 50 s on 16 vCPUs (Intel Xeon).", "r²SCAN single point with independent-particle optics (8 atoms, 120 k-points, 60-point k-mesh for the optics, 91 bands, k·p interpolation between the k-points): 3.0 min on 4 vCPUs (Intel Xeon).", "r²SCAN single point with independent-particle optics (8 atoms, 120 k-points, 1 k-point for the optics, 14 empty bands): 99 s on 4 vCPUs (Intel Xeon).", "Together these used 32 vCPU-minutes."]}}